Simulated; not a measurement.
{"guest": "Ge", "face": "Mo(111)", "about": "Ge in place of Mo, from the face inwards. That bears on whether it gathers at the face of a growing film of Mo, or is buried in it. The face was cut from the crystal with a = 3.15 Å.", "method": "Plane-wave PAW DFT in VASP 6.6.1, with its usual datasets at 450 eV. rev-vdW-DF2 made the structures, from the proposals of the learned potential PET-MAD. RPBE, BEEF-vdW and r²SCAN+rVV10 are single points on those, with all lengths scaled to each one's own lattice. The face is an ideal one, in a small cell with no other defect, and energies are electronic unless they say otherwise. The slab is Mo36, 9.7 Å thick with its lowest 9 atoms held, in a cell of 0.52 nm² by 23.5 Å. Its k-mesh is 3×3 for structures and 5×5 for energies, which are extrapolated from a Gaussian smearing of 0.2 eV, and have a dipole correction. The slab's runs have no spin, and each state was tested for a magnet from one start in rev-vdW-DF2. As the clean slab relaxed, an atom moved by 0.34 Å from the ideal cut. Against rev-vdW-DF2's, lengths are +0.9% in RPBE, +0.6% in BEEF-vdW, +0.0% in r²SCAN+rVV10. The guest is counted from solid Ge, and the atom that it replaces from solid Mo.", "search": "One Mo atom was replaced in each of 4 of its planes. At each site, PET-MAD relaxed 32 starts up to 1.5 Å off the site, and DFT the lowest one or two that stayed within 2.4 Å of it and left the other atoms on theirs. Any structure in which whole planes of the film had slid was set aside, even if lower, since these values are for the unfaulted film. The guest may be lower between the atoms, on top of the face, or where a neighbour has filled the site, none of which is sought here, and nor is any barrier.", "known_errors": ["Our check against measurements, mostly quoted ones, had only lone atoms in pure metals, with no halogen and only two on a lattice site. It added the interstitials' zero-point energies. For the deepest H's energy against the enthalpy of solution in the bulk, in 14 cases (H), rev-vdW-DF2 was off by a mean 0.11 eV (24% of their mean size), and by 21% in the changes between them, which met our mark. The first figure is 42% in RPBE, 52% in BEEF-vdW and 23% in r²SCAN+rVV10. For the face's state against the deepest, beside the enthalpy of segregation, in 15 cases (C, S, Si and H), rev-vdW-DF2 was off by a mean 0.29 eV (23% of their mean size), and by 56% in the changes between them, which missed our mark. The first figure is 25% in RPBE, 25% in BEEF-vdW and 30% in r²SCAN+rVV10. Those on a lattice site were off by 0.70 eV (50%) and 0.75 eV (79%), against measurements that we had marked beforehand as weak.", "In random samples, the differences between a case's states and tops moved by a mean 0.01 eV (1% of their mean size) and at most 0.10 eV, in 174 cases, with two more k-points each way in rev-vdW-DF2. Lone atoms' formation energies then moved by a mean 0.01 eV (1% of their mean size) and at most 0.14 eV, in 171 cases. The Bader charges' grid wasn't tested.", "Our DFT code, a second code with its own datasets, differed on the energies between states and tops by a mean 0.02 eV (1% of their mean size) and at most 0.14 eV, in 122 cases, and in r²SCAN+rVV10 by a mean 0.02 eV (1% of their mean size) and at most 0.15 eV, in 122 cases. It didn't repeat the formation energies.", "On lattice sites, a larger slab moved those differences in rev-vdW-DF2 by a mean 0.11 eV (13% of their mean size) and at most 0.53 eV, in 18 cases, and the formation energies by a mean 0.09 eV (5% of their mean size) and at most 0.59 eV, in 20 cases.", "Between the atoms, a larger slab moved those differences in rev-vdW-DF2 by a mean 0.08 eV (4% of their mean size) and at most 0.37 eV, in 9 cases, and the formation energies by a mean 0.05 eV (4% of their mean size) and at most 0.20 eV, in 9 cases.", "With three times the starts, on the same potential, 1 of 119 states and 1 of 15 tops were new or over 0.05 eV lower."], "sites": [{"site_under_the_outermost_atoms_Å": 0.0, "the_guest_lies": "in the site", "formation_energy_eV": {"rev-vdW-DF2": -1.78, "RPBE": -1.62, "BEEF-vdW": -1.71, "r²SCAN+rVV10": -1.84, "range": "0.22 eV, 13% of their mean size", "signs": "agree"}, "energy_over_that_at_5.2_Å_eV": {"rev-vdW-DF2": -2.19, "RPBE": -2.09, "BEEF-vdW": -2.16, "r²SCAN+rVV10": -2.23, "range": "0.14 eV, 6% of their mean size", "signs": "agree"}, "in_rev-vdW-DF2": {"move_off_the_site_Å": 0.13, "height_over_the_clean_face's_outermost_atoms_Å": 0.13, "nearest_neighbours_Å": {"Mo": [2.65, 2.73, 2.73, 2.73, 2.99, 2.99, 2.99]}, "bader_charge_e": -0.43, "largest_move_of_a_film_atom_Å": 0.07, "it_and_its_neighbours_Å": "Ge 0.00 0.00 0.13; Mo 0.00 0.00 -2.52; Mo -2.60 0.00 -0.72; Mo 1.30 2.25 -0.72; Mo 1.30 -2.25 -0.72; Mo -1.26 2.18 -1.49; Mo -1.26 -2.18 -1.50; Mo 2.51 0.00 -1.50"}}, {"site_under_the_outermost_atoms_Å": 0.7, "the_guest_lies": "in the site", "formation_energy_eV": {"rev-vdW-DF2": -0.94, "RPBE": -0.87, "BEEF-vdW": -0.91, "r²SCAN+rVV10": -1.07, "range": "0.20 eV, 21% of their mean size", "signs": "agree"}, "energy_over_that_at_5.2_Å_eV": {"rev-vdW-DF2": -1.36, "RPBE": -1.34, "BEEF-vdW": -1.35, "r²SCAN+rVV10": -1.46, "range": "0.12 eV, 9% of their mean size", "signs": "agree"}, "in_rev-vdW-DF2": {"move_off_the_site_Å": 0.18, "height_over_the_clean_face's_outermost_atoms_Å": -0.55, "nearest_neighbours_Å": {"Mo": [2.68, 2.68, 2.68, 2.73, 2.73, 2.73, 2.85, 3.19, 3.19, 3.19]}, "bader_charge_e": -0.55, "largest_move_of_a_film_atom_Å": 0.07, "it_and_its_neighbours_Å": "Ge 0.00 0.00 -0.55; Mo 2.63 0.00 -0.03; Mo -1.32 2.28 -0.03; Mo -1.32 -2.28 -0.03; Mo 1.29 -2.23 -1.46; Mo -2.57 0.00 -1.46; Mo 1.29 2.23 -1.46; Mo 0.00 0.00 -3.40; Mo -1.27 -2.20 -2.47; Mo 2.54 0.00 -2.47; Mo -1.27 2.20 -2.47"}}, {"site_under_the_outermost_atoms_Å": 2.5, "the_guest_lies": "in the site", "formation_energy_eV": {"rev-vdW-DF2": 0.54, "RPBE": 0.59, "BEEF-vdW": 0.57, "r²SCAN+rVV10": 0.51, "range": "0.08 eV, 14% of their mean size", "signs": "agree"}, "energy_over_that_at_5.2_Å_eV": {"rev-vdW-DF2": 0.12, "RPBE": 0.12, "BEEF-vdW": 0.13, "r²SCAN+rVV10": 0.12, "range": "0.01 eV, 8% of their mean size", "signs": "agree"}, "in_rev-vdW-DF2": {"move_off_the_site_Å": 0.08, "height_over_the_clean_face's_outermost_atoms_Å": -2.53, "nearest_neighbours_Å": {"Mo": [2.54, 2.68, 2.74, 2.74, 2.74, 2.8, 2.8, 2.8, 3.08, 3.08, 3.08]}, "bader_charge_e": -0.36, "largest_move_of_a_film_atom_Å": 0.04, "it_and_its_neighbours_Å": "Ge 0.00 0.00 -2.53; Mo 0.00 0.00 0.01; Mo 0.00 0.00 -5.21; Mo 1.30 -2.26 -3.37; Mo -2.61 0.00 -3.37; Mo 1.30 2.26 -3.37; Mo -1.29 2.23 -1.43; Mo 2.57 0.00 -1.43; Mo -1.29 -2.23 -1.43; Mo 2.56 0.00 -4.25; Mo -1.28 -2.21 -4.25; Mo -1.28 2.21 -4.25"}}, {"site_under_the_outermost_atoms_Å": 5.2, "the_guest_lies": "in the site", "formation_energy_eV": {"rev-vdW-DF2": 0.42, "RPBE": 0.47, "BEEF-vdW": 0.45, "r²SCAN+rVV10": 0.39, "range": "0.08 eV, 18% of their mean size", "signs": "agree"}, "in_rev-vdW-DF2": {"move_off_the_site_Å": 0.05, "height_over_the_clean_face's_outermost_atoms_Å": -5.15, "nearest_neighbours_Å": {"Mo": [2.69, 2.72, 2.75, 2.75, 2.75, 2.75, 2.75, 2.75, 3.12, 3.12, 3.12, 3.22, 3.22, 3.22]}, "bader_charge_e": -0.47, "largest_move_of_a_film_atom_Å": 0.04, "it_and_its_neighbours_Å": "Ge 0.00 0.00 -5.15; Mo 0.00 0.00 -7.84; Mo 0.00 0.00 -2.43; Mo -1.30 -2.26 -4.28; Mo -1.30 2.26 -4.28; Mo 2.61 0.00 -4.28; Mo 1.29 -2.23 -6.13; Mo -2.57 0.00 -6.13; Mo 1.29 2.23 -6.13; Mo 1.28 -2.21 -3.37; Mo -2.56 0.00 -3.37; Mo 1.28 2.21 -3.36; Mo -1.29 -2.23 -7.08; Mo 2.58 0.00 -7.08; Mo -1.29 2.23 -7.08"}}], "run_times": ["rev-vdW-DF2 single points on a crystal at several volumes in VASP, 2 runs (1 to 2 atoms): 353 to 756 s each on 16 vCPUs (AMD EPYC).", "RPBE single points on a crystal at several volumes in VASP, 2 runs (1 to 2 atoms): 25 to 40 s each on 16 vCPUs (AMD EPYC).", "BEEF-vdW single points on a crystal at several volumes in VASP, 2 runs (1 to 2 atoms): 414 to 420 s each on 16 vCPUs (AMD EPYC).", "r²SCAN+rVV10 single points on a crystal at several volumes in VASP, 2 runs (1 to 2 atoms): 94 to 207 s each on 16 vCPUs (AMD EPYC).", "a search with the learned potential PET-MAD, 5 runs (36 atoms): 29 to 44 s each on 16 vCPUs (AMD EPYC).", "rev-vdW-DF2 relaxation of a slab in VASP, with the learned potential PET-MAD choosing the steps, 6 runs (36 atoms): 427 to 806 s each on 16 vCPUs (AMD EPYC, Intel Xeon).", "rev-vdW-DF2 single point on a slab in VASP, with Bader's charges by critic2, 5 runs (36 atoms): 460 to 900 s each on 16 vCPUs (AMD EPYC, Intel Xeon).", "RPBE, BEEF-vdW and r²SCAN+rVV10 single points on a slab in VASP, 5 runs (36 atoms): 1,402 to 4,145 s each on 16 vCPUs (AMD EPYC, Intel Xeon).", "rev-vdW-DF2 test for spin in VASP, 5 runs (36 atoms): 933 to 5,517 s each on 16 vCPUs (AMD EPYC, Intel Xeon)."]}